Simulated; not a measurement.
{"formula": "Si", "space_group": "Fd-3m", "property": "a dopant's or impurity's charge states, levels and formation energy", "of": {"defect": "V on Si's site"}, "series": ["Guests on Si's site in Si (Fd-3m)", "V on Si's site in different crystals"], "results": {"r²SCAN": {"method": {"name": "r²SCAN supercell at one k-point, searched from several starting structures in PBEsol, corrected for its size, and set against HSE06's band edges", "program": "VASP 6.6.1 for the supercells and the alignment of the band edges, and our DFT code for the host's permittivities, gap in HSE06 and competing phases, with our own scripts for the search, the relaxations and the size correction", "known_error": "As it's run here, against 45 measured levels of 3d metals on a site (19 in Si or Ge), this method was 0.21 eV off on average, or 17% of the gap (101% at worst), and mostly too high, where guessing mid-gap is 24% off. Any that it didn't find in the gap (8) count as at its edge. That missed our pass mark, since it often mistook the change from one guest to another. As it's run here, 30 levels of 3d metals were 0.19 eV from measured ones on average, or 22% of their mean depth, and mostly too high. Any that it didn't find in the gap (1) count as at its edge. The tests of the method as it's run here weren't blind: the calculation, and our rules for which values count, were refined after results on those cases had been seen, though nothing was fitted to them. With earlier builds and no larger supercell, a blind test passed our mark on 28 levels of Ti to Cu, nearly all in tetrahedral semiconductors, whose depths were 0.18 eV from measured ones on average (21% of the mean depth), though both in gaps of over 3.5 eV were 0.8 eV too high. Formation energies were checked only for 8 interstitial 3d metals in Si, and were 0.43 eV (16%) from measured ones on average, and mostly too low.", "formation_energies": "They are VASP's, all lowered by 0.03 eV, which is our DFT code's difference from it on single points at a charge of −1, each with its own elements. That is because VASP's PAW files here are lighter."}, "values": {"host_band_gap_in_HSE06_eV": 1.14, "stable_charges": [0, -1], "transition_levels": [{"charges": "0/-1", "above_valence_band_eV": 0.53, "below_conduction_band_eV": 0.61}], "formation_energy_with_fermi_level_at_valence_band_top_eV": {"+1": 3.97, "0": 3.92, "-1": 4.45}, "formation_energy_with_fermi_level_in_mid_gap_eV": 3.88, "growth_for_these_energies": {"favours_the_defect": "most", "chemical_potentials_from_elements_at_0_K_eV": {"V": -1.39, "Si": 0.0}, "in_equilibrium_with": ["solid VSi₂ from the Materials Project"]}, "unpaired_electrons": {"0": null, "-1": 2}}, "bader_charges": {"method": "Bader's partition of r²SCAN's density in our DFT code, on VASP's structures and spins, in units of e. They are usually much smaller than formal charges.", "doubt": "For this defect, or for many in silicon, our DFT code warned of the partition, or left some electrons in basins without a nucleus. So all these charges may be far off.", "by_the_cell's_charge": {"0": {"guest": 0.9, "atom_that_it_replaces": 0.0, "nearest_neighbours": [{"element": "Si", "count": 4, "mean_charge": -0.15, "in_the_perfect_crystal": 0.0}]}, "−1": {"guest": 0.93, "atom_that_it_replaces": 0.0, "nearest_neighbours": [{"element": "Si", "count": 4, "mean_charge": -0.08, "in_the_perfect_crystal": 0.0}]}}}, "second_code": {"method": "Our DFT code repeated the stable states in r²SCAN as single points on VASP's structures and spins, with its own PAW files and its own energies of the elements. It then searched each for a lower electronic state, with the spin free and the atoms held. The structures, the band edges, any change in a larger supercell and any hydrogen-like estimate are taken from the first calculation, so those aren't checked.", "levels_above_valence_band": {"(0/−1)": {"VASP_eV": 0.53, "dft_eV": 0.52, "difference_as_percent_of_the_gap": -1.0}}, "formation_energy_from_the_elements_in_mid_gap": {"VASP_eV": 2.52, "dft_eV": 2.49, "difference_as_percent": -1.3}, "search_by_charge": {"0": "It found no state more than 0.05 eV lower.", "−1": "It found no state more than 0.05 eV lower."}}}, "HSE06": {"method": {"name": "HSE06 supercell at one k-point, with the atoms relaxed from where r²SCAN left them after a search in PBEsol, and corrected for its size", "program": "Our DFT code, after the semilocal runs in VASP 6.6.1, with our own scripts for the search, the relaxations and the size correction", "known_error": "As it's run here, against 45 measured levels of 3d metals on a site (19 in Si or Ge), this method was 0.18 eV off on average, or 16% of the gap (101% at worst), where guessing mid-gap is 24% off. Any that it didn't find in the gap (7) count as at its edge. That missed our pass mark, since it often mistook the change from one guest to another. As it's run here, 30 levels of 3d metals were 0.18 eV from measured ones on average, or 21% of their mean depth. Any that it didn't find in the gap (5) count as at its edge. The tests of the method as it's run here weren't blind: the calculation, and our rules for which values count, were refined after results on those cases had been seen, though nothing was fitted to them."}, "values": {"host_band_gap_eV": 1.14, "stable_charges": [0, -1], "transition_levels": [{"charges": "0/-1", "above_valence_band_eV": 0.43, "below_conduction_band_eV": 0.71}], "capture_of_a_carrier": {"charge_before": 0, "captures": "electron", "zero_phonon_line_eV": 0.71, "relaxation_energy_eV": 0.18, "mean_phonon_energy_meV": 36, "huang_rhys_factor": 5.1, "classical_barrier_to_nonradiative_capture_eV": 0.39, "emission_peak_if_radiative_eV": 0.53, "emission_width_at_300_K_eV": 0.25}}}, "DD-RSH-CAM": {"method": {"name": "DD-RSH-CAM supercell at one k-point, with the atoms relaxed from where r²SCAN left them after a search in PBEsol, and corrected for its size", "program": "Our DFT code, after the semilocal runs in VASP 6.6.1, with our own scripts for the search, the relaxations and the size correction", "known_error": "As it's run here, against 42 measured levels of 3d metals on a site (19 in Si or Ge), this method was 0.23 eV off on average, or 19% of the gap (89% at worst), where guessing mid-gap is 24% off. Any that it didn't find in the gap (7) count as at its edge. That missed our pass mark, since it often mistook the change from one guest to another. It gave no value for 3 more. As it's run here, 27 levels of 3d metals were 0.44 eV from measured ones on average, or 51% of their mean depth. We count that as a miss. Any that it didn't find in the gap (7) count as at its edge. It gave no value for 3 more, which may be the harder ones. The tests of the method as it's run here weren't blind: the calculation, and our rules for which values count, were refined after results on those cases had been seen, though nothing was fitted to them."}, "values": {"host_band_gap_eV": 1.09, "stable_charges": [1, 0, -1], "transition_levels": [{"charges": "+1/0", "above_valence_band_eV": 0.0, "below_conduction_band_eV": 1.08}, {"charges": "0/-1", "above_valence_band_eV": 0.51, "below_conduction_band_eV": 0.57}], "capture_of_a_carrier": {"charge_before": 0, "captures": "electron", "zero_phonon_line_eV": 0.57, "relaxation_energy_eV": 0.17, "mean_phonon_energy_meV": 35, "huang_rhys_factor": 4.8, "classical_barrier_to_nonradiative_capture_eV": 0.24, "emission_peak_if_radiative_eV": 0.4, "emission_width_at_300_K_eV": 0.24}}}}, "formation_energy_from_the_elements_in_mid_gap": {"about": "The guest comes from its element at 0 K, and any atom that it replaces returns to its own, so no compound limits their chemical potentials. The Fermi level is in the middle of HSE06's gap, and each method has its own lowest charge there. The elements have r²SCAN's structures and magnetic orders in each method, but for weak moments and moves worth under 0.05 eV, and any change that r²SCAN found in a larger supercell is added in each. Unless it's noted otherwise, the r²SCAN and rev-vdW-DF2 values are VASP's, shifted by our DFT code's difference from it on single points in r²SCAN. The HSE06 value comes from the same code and supercells as its levels, with no dispersion forces. The rev-vdW-DF2 value comes from single points in VASP on r²SCAN's structures and spins, at each charge within 0.5 eV of the lowest in r²SCAN. HSE06's and rev-vdW-DF2's formation energies haven't been checked against measurements. HSE06's value rests on elemental V, and a hybrid is poorly suited to a metal with partly filled d bands.", "r²SCAN": {"program": "VASP, shifted towards our DFT code", "charge": -1, "energy_eV": 2.49}, "HSE06": {"program": "our DFT code", "charge": -1, "energy_eV": 2.09, "by_charge_with_fermi_level_at_valence_band_top_eV": {"0": 2.23, "−1": 2.66}}, "rev-vdW-DF2": {"program": "VASP, shifted towards our DFT code", "charge": -1, "energy_eV": 2.81}, "agreement": {"on_the_sign": "they agree", "spread_eV": 0.72, "spread_as_percent_of_the_mean_size": 29}}, "explaining_quantities": {"about": "These are for the first supercell, and the charges that came out stable, except those whose energy is only an estimate. Each functional relaxes from the last one's structure, and stops once it's predicted to gain under 8 meV more (16 in r²SCAN, after its first step), so distances may be a few hundredths of an Å off its own minimum, or still the last one's. One k-point can split bonds that should be equal, by as much as 6% for a soft centre in a narrow gap, and so a splitting of that size doesn't show a real distortion. A guest's move off its site may be false too. Orbitals are Kohn–Sham ones at the supercell's one k-point, which misses the band edges, and count from that functional's own valence-band top with no correction for the cell's charge, so they aren't transition levels. The nearest atoms needn't all be bonded.", "host_band_edges_on_r²SCAN's_structure_with_the_mean_potentials_aligned": {"r²SCAN": {"valence_band_top_eV": 0.0, "conduction_band_bottom_eV": 0.79}, "HSE06": {"conduction_band_bottom_eV": 0.88}}, "host_static_permittivity_in_r²SCAN_principal_values": [11.7, 11.7, 11.7], "r²SCAN": {"moments_and_shares": "within VASP's atomic spheres", "nearest_atoms_of_the_replaced_atom_Å": {"Si": [2.35, 2.35, 2.36, 2.36]}, "by_charge": {"0": {"is_settled": false, "nearest_atoms_Å": {"Si": [2.45, 2.45, 2.47, 2.48]}, "guest_off_its_site_Å": 0.3, "the_cell's_moment_μB": 3, "moment_on_the_guest_μB": 2.21, "highest_filled_orbital": {"eV": -0.2, "percent_on_the_guest": 84}, "lowest_empty_orbital": {"eV": 0.32, "percent_on_the_guest": 28}}, "-1": {"nearest_atoms_Å": {"Si": [2.41, 2.41, 2.43, 2.45]}, "largest_move_of_a_host_atom_Å": 0.11, "the_cell's_moment_μB": 2, "moment_on_the_guest_μB": 1.85, "highest_filled_orbital": {"eV": 0.04, "percent_on_the_guest": 30}, "lowest_empty_orbital": {"eV": 1.24, "percent_on_the_guest": 7}}}}, "HSE06": {"moments_and_shares": "Hirshfeld's and Voronoi's, in our DFT code", "nearest_atoms_of_the_replaced_atom_Å": {"Si": [2.35, 2.35, 2.36, 2.36]}, "by_charge": {"0": {"nearest_atoms_Å": {"Si": [2.47, 2.47, 2.47, 2.48]}, "guest_off_its_site_Å": 0.31, "largest_move_of_a_host_atom_Å": 0.27, "the_cell's_moment_μB": 3, "moment_on_the_guest_μB": 2.42, "highest_filled_orbital": {"eV": -0.28, "percent_on_the_guest": 21}, "lowest_empty_orbital": {"eV": 0.65, "percent_on_the_guest": 15}}, "-1": {"no_atom_moved_in_this_functional": true, "nearest_atoms_Å": {"Si": [2.41, 2.41, 2.43, 2.45]}, "largest_move_of_a_host_atom_Å": 0.11, "the_cell's_moment_μB": 2, "moment_on_the_guest_μB": 2.05, "highest_filled_orbital": {"eV": -0.01, "percent_on_the_guest": 15}, "lowest_empty_orbital": {"eV": 1.62, "percent_on_the_guest": 2}}}}, "DD-RSH-CAM": {"moments_and_shares": "Hirshfeld's and Voronoi's, in our DFT code", "nearest_atoms_of_the_replaced_atom_Å": {"Si": [2.35, 2.35, 2.36, 2.36]}, "by_charge": {"+1": {"nearest_atoms_Å": {"Si": [2.52, 2.54, 2.54, 2.55]}, "guest_off_its_site_Å": 0.23, "largest_move_of_a_host_atom_Å": 0.35, "the_cell's_moment_μB": 4, "moment_on_the_guest_μB": 2.88, "highest_filled_orbital": {"eV": -0.37, "percent_on_the_guest": 6}, "lowest_empty_orbital": {"eV": 0.42, "percent_on_the_guest": 15}}, "0": {"nearest_atoms_Å": {"Si": [2.48, 2.48, 2.49, 2.49]}, "guest_off_its_site_Å": 0.32, "largest_move_of_a_host_atom_Å": 0.29, "the_cell's_moment_μB": 3, "moment_on_the_guest_μB": 2.51, "highest_filled_orbital": {"eV": -0.17, "percent_on_the_guest": 18}, "lowest_empty_orbital": {"eV": 0.73, "percent_on_the_guest": 13}}, "-1": {"nearest_atoms_Å": {"Si": [2.43, 2.43, 2.46, 2.47]}, "largest_move_of_a_host_atom_Å": 0.14, "the_cell's_moment_μB": 2, "moment_on_the_guest_μB": 2.19, "highest_filled_orbital": {"eV": 0.08, "percent_on_the_guest": 14}, "lowest_empty_orbital": {"eV": 1.55, "percent_on_the_guest": 2}}}}}, "structure": {"host": {"relaxed_in": "r²SCAN", "relaxed_by": "our DFT code", "origin_choice": 2, "cell": {"a": 5.444}, "sites": [["Si", "8a", 0.125, 0.125, 0.125]], "starting_structure": "a measured one from the Crystallography Open Database"}, "defect_in_r²SCAN": {"supercell_vectors_Å": [[8.167, -8.167, 0.0], [8.167, 0.0, 8.167], [0.0, -8.167, 8.167]], "the_16_nearest_atoms_from_the_guest_by_charge_Å": {"0, not settled": [["Si", 1.53, -1.51, 1.18], ["Si", -1.51, 1.53, 1.18], ["Si", -1.32, -1.32, -1.62], ["Si", 1.33, 1.33, -1.61], ["Si", 0.0, -2.75, 2.44], ["Si", -2.75, 0.01, 2.44], ["Si", 0.02, 2.77, 2.44], ["Si", 2.78, 0.02, 2.44], ["Si", -2.71, -2.71, -0.33], ["Si", 2.73, 2.73, -0.33], ["Si", -2.74, 2.77, -0.35], ["Si", 2.77, -2.74, -0.35], ["Si", -2.69, 0.01, -3.0], ["Si", 0.01, -2.69, -3.0], ["Si", 2.7, 0.02, -3.0], ["Si", 0.02, 2.71, -3.0]], "-1": [["Si", -1.4, 1.45, 1.32], ["Si", 1.44, -1.41, 1.32], ["Si", -1.35, -1.35, -1.5], ["Si", 1.37, 1.38, -1.48], ["Si", 0.02, -2.72, 2.63], ["Si", -2.72, 0.03, 2.63], ["Si", 2.76, 0.01, 2.63], ["Si", 0.02, 2.76, 2.63], ["Si", -2.7, -2.7, -0.14], ["Si", 2.75, -2.71, -0.11], ["Si", -2.71, 2.75, -0.11], ["Si", 2.74, 2.74, -0.14], ["Si", -2.7, 0.01, -2.83], ["Si", 0.01, -2.7, -2.83], ["Si", 2.73, 0.03, -2.82], ["Si", 0.03, 2.73, -2.82]]}}}, "notes": {"on all the methods": ["Charges from +1 to −1 were calculated, in a supercell of 54 atoms whose images lie 11.5 Å apart. There, at one mean-value k-point, away from Γ, VASP relaxed 46 defect structures with PBEsol, and then, with r²SCAN, the best at each charge that the defect held. A relaxation stops, often at its first step in the second functional, once it is predicted to gain under 4 meV more in the first or 8 meV in the second (16 after its first step), and that gain is counted. One that runs out of steps may have up to 50 meV left. The size correction (after Kumagai and Oba) uses a static permittivity of 11.7. Of the structures in PBEsol, 28 began from random distortions, at charges of +1, 0 and −1, and one of these came to no usable end. Where PBEsol left other forms near the best there, the lowest few were relaxed in r²SCAN too. That stage found no clearly lower state that is counted.", "With r²SCAN, VASP also ran the states that are stable or nearly so in a larger supercell, of 128 atoms whose images lie 15.4 Å apart, but at a charge of 0, a carrier that was held in the first cell didn't stay localised there by our test, which can be too strict. So they all keep the first cell's energies, of which that state's is less sure than usual.", "Only the nearest neighbours are listed, so longer bonds may be left out.", "Every value leaves out spin–orbit coupling, which in r²SCAN narrows the host's gap by 0.02 eV (2%).", "The host was relaxed with its symmetry kept. On a coarser k-mesh that both codes took, VASP's gap with the supercell's PAW files differs from our DFT code's in HSE06 by +0.010 eV (+0.9%), and in DD-RSH-CAM by +0.034 eV (+3.1%).", "DD-RSH-CAM's share of exact exchange comes from the electronic permittivity in r²SCAN, and wasn't made self-consistent. Fitted to the screening in the random-phase approximation on r²SCAN's bands, its inverse range is 1.23 Å⁻¹.", "The search can still miss a lower structure. In 91 settled defects of a random sample, twelve further random starting structures at each charge that they held lowered the least energy at some Fermi level by over 0.1 eV in 11, in r²SCAN's first supercell. The median of those falls was 0.4 eV (17% of the gap), and the largest 1.9 eV. Counting unstable charges too, 27 of 424 states fell by over 0.1 eV. This record's values include no such further random structures.", "These energies are the first supercell's alone, at one k-point. ", "To scale any error here, 0.1 eV is 8.8% of this crystal's gap in HSE06. The tests and other runs of ours that the methods' notes cite mostly used earlier builds of the programs."], "on r²SCAN": ["Aligned by the mean electrostatic potential, HSE06's valence-band top lies 0.26 eV below r²SCAN's, and its conduction-band bottom 0.09 eV above r²SCAN's, whose gap is 0.79 eV with the supercell's settings. Unless it is said below, a deep level stays put while those edges move, so its depth changes by that edge's shift.", "No positive state was found to be stable in the gap (though the crossing (+1/0) lies only 0.04 eV inside the valence band).", "At a charge of 0, with three unpaired electrons and 88% of the atoms' spin on one V, it has 4 Si at 2.46 Å, where Si had 4 Si at 2.36 Å, and lies 0.3 Å off the site. At a charge of −1, with two unpaired electrons and 88% of the atoms' spin on one V, it has 4 Si at 2.41 to 2.45 Å, where Si had 4 Si at 2.36 Å.", "The following capture's numbers are only for information, and aren't settled, since a carrier didn't stay localised in the larger supercell. At a charge of 0 the defect can capture an electron from the conduction-band bottom, which frees 0.61 eV. The atoms then move, by 2.0 amu^½ Å in mass-weighted distance, and give 0.18 eV to phonons, so the emission peaks at 0.43 eV. By the forces that set off that motion, the phonons' mean energy is 36 meV, and so the Huang–Rhys factor is 5.0. That makes the band 0.19 eV wide at half its height in the cold, and 0.24 eV at 300 K. The two states' parabolas cross 0.26 eV up, which is the classical barrier to capture without light. Any error in HSE06's gap passes into these energies.", "Where V has a partly filled d or f shell, its levels are less sure, since r²SCAN misplaces such a shell. The spin isn't settled, since with one unpaired electron the charge of 0 lies only about 0.04 eV higher than with three.", "The chemical potentials rest on energies at 0 K in r²SCAN, by our DFT code, of the elements, the host and any competing phases, each relaxed within its symmetry and searched for lower magnetic states in small cells. Those phases were picked from lists of known and predicted crystals by earlier calculations and learned potentials' estimates, so one may have been missed. Unmeasured cells that seem to be only the host with a little of the guest weren't counted."], "on HSE06": ["Our DFT code then relaxed the perfect cell and six of the defect's structures in HSE06, on the same lattice. The perfect cell's atoms hardly moved. The valence-band top is the perfect cell's highest level, moved by HSE06's step from its k-point to the true top, and the gap of 1.1 eV is HSE06's by our DFT code.", "At each structure's end our DFT code searched for a lower electronic state, with the net spin free. The atoms were held in that search, so it can miss a state that is lower only once they have moved. For the states that count it found none more than 0.03 eV lower.", "As the Fermi level rises through the gap, the defect's charge goes from 0 to −1. (0/−1) lies 0.43 eV above the valence-band top and 0.71 eV below the conduction-band bottom. No positive state was found to be stable in the gap (though the crossing (+1/0) lies only 0.08 eV inside the valence band).", "Counting from the valence-band top, the study from r²SCAN's energies, in the same gap, has (0/−1) at 0.53 eV.", "At a charge of 0, with three unpaired electrons and 81% of the atoms' spin on one V, it has 4 Si at 2.47 Å, where Si had 4 Si at 2.36 Å, and lies 0.3 Å off the site. At a charge of −1, with two unpaired electrons and 94% of the atoms' spin on one V, it has 4 Si at 2.41 to 2.45 Å, where Si had 4 Si at 2.36 Å.", "The defect's own relaxation in HSE06 gained 0.02 eV at +1, 0.01 eV at 0 and 0.00 eV at −1.", "At a charge of 0 the defect can capture an electron from the conduction-band bottom, which frees 0.71 eV. The atoms then move, by 2.2 amu^½ Å in mass-weighted distance, and give 0.18 eV to phonons, so the emission peaks at 0.53 eV. By the forces that set off that motion, the phonons' mean energy is 36 meV, and so the Huang–Rhys factor is 5.1. That makes the band 0.19 eV wide at half its height in the cold, and 0.25 eV at 300 K. The two states' parabolas cross 0.39 eV up, which is the classical barrier to capture without light. Any error in HSE06's gap passes into these energies. Stiff modes rule the phonons' mean energy, so the Huang–Rhys factor is a lower bound. This isn't the light of a transition within V's own d or f shells, which wasn't calculated. This hybrid's light, as it's calculated here, wasn't checked against measurement. In r²SCAN a carrier at a charge of 0 didn't stay localised in the larger supercell. The hybrid wasn't run there, so the first cell's small size may be what holds its own, and this capture's numbers are less sure. This capture's relaxation rests on one k-point in the first supercell, and has no usable check on more. ", "Where V has a partly filled d or f shell, its levels are less sure, since its starting structures and spins come from semilocal functionals, and a hybrid too can misplace such a shell."], "on DD-RSH-CAM": ["Our DFT code then relaxed the perfect cell and six of the defect's structures in DD-RSH-CAM, on the same lattice. The perfect cell's atoms hardly moved. The valence-band top is the perfect cell's highest level, moved by DD-RSH-CAM's step from its k-point to the true top, and the gap of 1.1 eV is DD-RSH-CAM's by our DFT code. DD-RSH-CAM's share of exact exchange falls from 100% at short range to 8% at long range, which is the inverse of the crystal's electronic permittivity, and is half way between at 0.4 Å.", "At each structure's end our DFT code searched for a lower electronic state, with the net spin free. The atoms were held in that search, so it can miss a state that is lower only once they have moved. For the states that count it found none more than 0.03 eV lower.", "As the Fermi level rises through the gap, the defect's charge goes from +1 to 0, then −1. (+1/0) lies 0.00 eV above the valence-band top and 1.08 eV below the conduction-band bottom. (0/−1) lies 0.51 eV above the valence-band top and 0.57 eV below the conduction-band bottom.", "Counting from the valence-band top, the study from r²SCAN's energies, in HSE06's gap of 1.1 eV, has (0/−1) at 0.53 eV. That puts (0/−1) 0.61 eV below HSE06's conduction-band bottom.", "At a charge of +1, with four unpaired electrons and 72% of the atoms' spin on one V, it has 4 Si at 2.52 to 2.55 Å, where Si had 4 Si at 2.36 Å. At a charge of 0, with three unpaired electrons and 84% of the atoms' spin on one V, it has 4 Si at 2.48 Å, where Si had 4 Si at 2.36 Å, and lies 0.3 Å off the site. At a charge of −1, with two unpaired electrons and 91% of the atoms' spin on one V, it has 4 Si at 2.43 to 2.47 Å, where Si had 4 Si at 2.36 Å.", "The defect's own relaxation in DD-RSH-CAM gained 0.02 eV at +1, 0.02 eV at 0 and 0.01 eV at −1.", "At a charge of 0 the defect can capture an electron from the conduction-band bottom, which frees 0.57 eV. The atoms then move, by 2.0 amu^½ Å in mass-weighted distance, and give 0.17 eV to phonons, so the emission peaks at 0.40 eV. By the forces that set off that motion, the phonons' mean energy is 35 meV, and so the Huang–Rhys factor is 4.8. That makes the band 0.18 eV wide at half its height in the cold, and 0.24 eV at 300 K. The two states' parabolas cross 0.24 eV up, which is the classical barrier to capture without light. Any error in DD-RSH-CAM's gap passes into these energies. Stiff modes rule the phonons' mean energy, so the Huang–Rhys factor is a lower bound. This isn't the light of a transition within V's own d or f shells, which wasn't calculated. This hybrid's light, as it's calculated here, wasn't checked against measurement. In r²SCAN a carrier at a charge of 0 didn't stay localised in the larger supercell. The hybrid wasn't run there, so the first cell's small size may be what holds its own, and this capture's numbers are less sure. This capture's relaxation rests on one k-point in the first supercell, and has no usable check on more. ", "Where V has a partly filled d or f shell, its levels are less sure, since its starting structures and spins come from semilocal functionals, and a hybrid too can misplace such a shell.", "The level (+1/0) lies so near the valence-band top that the charge +1 may not be stable."]}, "run_times": ["HSE06 single point, with a search for lower states, in our DFT code (54 atoms): 86 s on 8 vCPUs (AMD EPYC).", "HSE06 relaxation, with a search for lower states, in our DFT code (54 atoms): 32 s on 8 vCPUs (AMD EPYC).", "HSE06 band edges of the host in our DFT code (2 atoms): 4 s on 16 vCPUs (AMD EPYC).", "HSE06 relaxation, with a search for lower states, in our DFT code, 3 runs (54 atoms): 17 to 23 s each on one H200.", "HSE06 relaxation, with a search for lower states, in our DFT code, 3 runs (54 atoms): 18 to 29 s each on one H100.", "DD-RSH-CAM single point, with a search for lower states, in our DFT code (54 atoms): 83 s on 8 vCPUs (AMD EPYC).", "DD-RSH-CAM relaxation, with a search for lower states, in our DFT code (54 atoms): 36 s on 8 vCPUs (AMD EPYC).", "DD-RSH-CAM band edges of the host in our DFT code (2 atoms): 6 s on 16 vCPUs (AMD EPYC).", "DD-RSH-CAM relaxation, with a search for lower states, in our DFT code, 6 runs (54 atoms): 25 to 49 s each on one H200.", "HSE06 single point, with a search for lower states, in our DFT code (54 atoms): 16 s on one H200.", "DD-RSH-CAM single point, with a search for lower states, in our DFT code (54 atoms): 28 s on one H200.", "HSE06 single point of a reference in our DFT code, 2 runs (1 to 2 atoms): 9 to 14 s each on 8 vCPUs (AMD EPYC).", "r²SCAN single point, with a search for lower states, in our DFT code, 3 runs (54 atoms): 21 to 79 s each on 8 vCPUs (AMD EPYC).", "r²SCAN single point of a reference in our DFT code, 2 runs (1 to 2 atoms): 2 to 3 s each on 8 vCPUs (AMD EPYC)."]}